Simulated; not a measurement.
{"formula": "Zn3O(SO4)2", "space_group": "Cmcm", "property": "barrier to an ion's migration", "of": {"ion": "Zn", "charge": 2, "mechanism": "interstitial", "path": "the easiest"}, "method": {"name": "a search for hops in the learned potential PET-MAD, which gave no path to be calculated in r²SCAN", "program": "UPET 0.3.1 and ASE 3.30", "known_error": "For insulators' own interstitials we have compared only four barriers with measurements, and plain r²SCAN was 0.2 to 0.4 eV too low for F in three fluorites, and 0.06 for Ag in AgBr."}, "notes": ["Within one search, any second potential only recalculates the energies, with no atom moved, and its figures aren't given here.", "The remaining notes are on the crystal's structure and ground state.", "The gap in r²SCAN is typically 20 to 30% too narrow, by our tests."], "values": {"barrier_eV": null}, "structure": {"cell": {"a": 14.119, "b": 7.375, "c": 6.653}, "sites": [["Zn", "4a", 0, 0, 0], ["Zn", "8g", 0.121, 0.2591, 0.25], ["S", "8g", 0.1463, 0.6956, 0.25], ["O", "4c", 0, 0.1257, 0.25], ["O", "8g", 0.0996, 0.5176, 0.25], ["O", "8g", 0.2492, 0.6677, 0.25], ["O", "16h", 0.1158, 0.2001, 0.5702]], "relaxed_in": "r²SCAN", "starting_structure": "a calculated one from the Materials Cloud three-dimensional crystals database, as copied in the data set Massive Atomic Diversity"}, "ground_state": {"method": "r²SCAN", "program": "dft", "energy_above_hull_meV_per_atom": 7, "magnetic_order": "none"}, "notes_on_the_results": {"notes": ["No barrier is given, since the perfect crystal is unstable in the learned potential PET-MAD: relaxed from small random shifts, its atoms end up to 0.8 Å from their sites, and its energy falls by 1 meV per atom, which is too far for the search to follow hops between those sites. That rests on structures that the potential relaxed and DFT didn't."]}, "run_times": {"this_property": ["The learned potential PET-MAD, relaxations and nudged elastic bands for an interstitial's hops, unfinished (113 atoms): 98 s on 16 vCPUs (AMD EPYC)."]}}